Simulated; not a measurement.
{"formula": "Ca2FeOsO6", "space_group": "P2_1/c", "property": "surface energy and band edges", "of": {"face": "(1 0 -1)", "termination": "half a plane of O, with half a plane of O at 0.52 Å, O at 1.09 Å, Ca2FeOs at 1.58 Å, O at 2.06 Å, 2 O at 2.66 Å, 2 O at 3.18 Å and O at 3.78 Å beneath it as cut"}, "method": {"name": "r²SCAN+U (U = 2.5 eV on Fe) on a slab, with HSE06 for the band edges that are marked so", "program": "dft", "known_error": "Magnets with a gap are untested, and on ten faces of other crystals ionisation energies were on average 0.8 eV too low in r²SCAN and 0.4 eV off in HSE06, and up to 1.7 and 1.1 too low. No slab in those tests had a U."}, "notes": ["The slab was started in the crystal's magnetic order, and no other was tried at the face.", "The band edges are the crystal's own, and leave out the face's states in the gap.", "The moments are sizes, for each element's outermost atoms, however deep those lie. Each is within a sphere whose radius is about 0.4 of its atom's shortest bond, so a change in that bond at the face changes the value by that alone.", "The cut isn't flat, but goes round some atoms.", "The cut breaks 18.9 Ca–O (2.31 to 2.68 Å) and 9.4 Fe–O (2.02 to 2.03 Å) bonds per nm², for the two new faces together.", "With a U, the d or f electrons at a face may have several states, and no other was sought.", "The slab is bare and stoichiometric. A learned potential (PET-OMat) chose its cut and starting positions, from which r²SCAN+U relaxed it, with its middle held. A reconstruction may have been missed.", "The remaining notes are on the crystal's structure and ground state.", "With spin–orbit coupling a gap in r²SCAN+U is usually too narrow, so it needn't be nearer the real one than the gap without.", "The magnetic orders were compared without spin–orbit coupling, which is strong on Os, and can change which is lowest.", "r²SCAN+U can choose the wrong magnetic order, or give one to a crystal that really has none."], "caution": "Some of these results are doubtful; see the notes after them.", "structure": {"cell": {"a": 5.372, "b": 5.528, "c": 9.359, "beta": 125.01}, "sites": [["Ca", "4e", 0.2366, 0.0534, 0.7493], ["Fe", "2a", 0, 0, 0], ["Os", "2d", 0.5, 0, 0.5], ["O", "4e", 0.16, 0.2005, 0.4539], ["O", "4e", 0.2557, 0.7085, 0.4522], ["O", "4e", 0.3439, 0.0265, 0.2536]], "relaxed_in": "r²SCAN+U (U = 2.5 eV on Fe)", "starting_structure": "a calculated one from the Materials Project", "slab": {"atoms": 60, "thickness_A": 16.1, "surface_cell": {"a": 5.53, "b": 7.67, "gamma": 90.0}}}, "values": {"surface_energy_J_per_m2": 1.4, "ionisation_energy_eV": 5.0, "electron_affinity_eV": 3.96, "ionisation_energy_hse06_eV": 5.81, "electron_affinity_hse06_eV": 3.58, "gap_at_face_eV": 0.6, "empty_surface_states_below_conduction_bottom_eV": 0.44, "tensile_surface_stress_averaged_over_directions_N_per_m": 0.5, "outer_atoms_move_out_from_slab_middle_A": {"O": -0.17}, "moment_within_spheres_of_topmost_atoms_μB": {"Fe": 3.17, "Os": 0.66}, "their_moment_within_spheres_in_the_crystal_μB": {"Fe": 3.93, "Os": 1.27}}, "ground_state": {"method": "r²SCAN+U", "program": "dft", "energy_above_hull_meV_per_atom": 0, "magnetic_order": "ferrimagnetic"}, "notes_on_the_results": {"notes": ["The final run leaves forces of up to 0.81 eV/Å, so the slab isn't fully relaxed.", "The final run lies 0.08 J/m² below the end of the relaxation, so it may be in another state of its spins or orbitals, in which the atoms weren't relaxed.", "The surface stress isn't converged with thickness: a thinner slab gives 0.0 N/m.", "The values leave out spin–orbit coupling, which takes the crystal's gap from 1.04 to 0.88 eV, and can move both band edges.", "The remaining notes are on the crystal's structure and ground state.", "The crystal has moments on Os, which has no U, and in our tests on such compounds the gap in r²SCAN+U was typically a third of HSE06's."]}, "run_times": {"this_property": ["The learned potential PET-OMat, first guess at the structure, which DFT may not use (20 atoms): 13 s on 4 vCPUs (AMD EPYC).", "The learned potential PET-OMat, screening and relaxations of candidate slabs, 3 runs (at most 96 atoms): from 97 s (1 face) to 5.0 min (14 faces) on 16 vCPUs, summing to 8.4 min.", "r²SCAN+U relaxation in a fixed cell (40 atoms, 9 k-points, spin-polarised, cell with vacuum, 7 steps): 7 s on one H100 GPU.", "r²SCAN+U single point, 4 runs (spin-polarised): from 71 s (20 atoms, 168 k-points) to 4.5 min (40 atoms, 24 k-points, cell with vacuum) on 4 vCPUs, summing to 8.4 min.", "r²SCAN+U relaxation in a fixed cell, 5 runs (spin-polarised, cell with vacuum): from 42 s (40 atoms, 9 k-points, 7 steps) to 5.2 min (60 atoms, 12 k-points, 8 steps) on 16 vCPUs, summing to 15 min.", "r²SCAN+U single point, 10 runs (spin-polarised): from 16 s (20 atoms, 4×4×4 k-mesh) to 4.8 min (60 atoms, 24 k-points, cell with vacuum) on 16 vCPUs, summing to 22 min.", "r²SCAN+U single point with band energies, 3 runs (60 atoms, spin-polarised, cell with vacuum): from 3.0 min (36 k-points, bands at 38 k-points) to 7.5 min (24 k-points, bands at 22 k-points) on 16 vCPUs, summing to 16 min.", "r²SCAN+U single point with band energies (20 atoms, 36 k-points, bands at 1 k-point, spin-polarised): 22 s on 4 vCPUs (Intel Xeon).", "HSE06 single point with band energies (20 atoms, 36 k-points, bands at 7 k-points, spin-polarised): 62 s on 16 vCPUs (Intel Xeon).", "HSE06 single point, 3 runs (40 atoms, 9 k-points, spin-polarised, cell with vacuum): 3.4 to 5.4 min each on 16 vCPUs, summing to 13 min.", "Together these used 21 vCPU-hours and 7 s of an H100.", "These runs were for 3 cuts of its faces together."]}}